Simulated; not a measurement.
{"formula": "Ba2Zn2As2O", "space_group": "P6_3/mmc", "property": "band gap", "method": {"name": "HSE06, without phonons or spin–orbit coupling, but for the values that name the coupling", "program": "dft", "known_error": "In our tests on 150 semiconductors to which it gave 1 to 4 eV, HSE06 missed the measured gap by 0.3 eV on average, and was up to about 1 eV too narrow in ionic ones."}, "notes": ["In our tests on 16 gaps under 4 eV, HSE06 with the coupling was 0.2 eV narrower than measured on average, and it can be 1 eV narrower in an ionic crystal."], "values": {"band_gap_eV": 1.21, "gap_type": "direct", "valence_top_at": "Γ", "conduction_bottom_at": "Γ", "least_direct_gap_eV": 1.21, "band_gap_with_spin_orbit_eV": 1.12}, "structure": {"cell": {"a": 4.395, "c": 19.473}, "sites": [["Ba", "2a", 0, 0, 0], ["Ba", "2b", 0, 0, 0.25], ["Zn", "4f", "1/3", "2/3", 0.1437], ["As", "4f", "1/3", "2/3", 0.6113], ["O", "2c", "1/3", "2/3", 0.25]], "relaxed_in": "r²SCAN", "starting_structure": "a calculated one from the Open Quantum Materials Database"}, "ground_state": {"method": "r²SCAN", "program": "dft", "energy_above_hull_meV_per_atom": 0, "band_gap_eV": 0.86, "magnetic_order": "none"}, "notes_on_the_results": {"notes": ["The gap with spin–orbit coupling is HSE06's, less the 0.09 eV that the coupling takes from the gap in r²SCAN on this structure."]}, "run_times": {"this_property": ["HSE06 single point (14 atoms, 72 k-points): 26 s on 16 vCPUs (AMD EPYC).", "r²SCAN+SOC single point with band energies (14 atoms, 72 k-points, with a search for the band edges over many further k-points): 19 s on 16 vCPUs (AMD EPYC).", "Together these used 12 vCPU-minutes.", "Of these, the runs added for a study of the band edges with spin–orbit coupling (methods run: r²SCAN+SOC) used 5.1 vCPU-minutes.", "A calculation may also rest on runs that weren't added for it."]}}